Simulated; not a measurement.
{"formula": "MgNiO2", "space_group": "P4/mmm", "property": "dielectric response", "method": {"name": "PBEsol+U (U = 6.2 eV on Ni) perturbation theory, at 0 K, in its magnetic order and averaged over that order's domains", "program": "dft", "known_error": "In our tests of PBEsol on magnetic insulators, nearly all with a U, the electronic permittivity was typically 17% above the measured one (17 crystals, whose mean errors ran from 5 to 40%), and the static one typically 15% off, mostly too high, and at worst by about 43% (19, many measured at room temperature)."}, "notes": ["The indices and the reflectance, at normal incidence, hold well below the gap and above the vibrations, and the polarisability is by Clausius and Mossotti's relation. A single permittivity is a mean over directions, and the single index and the reflectance follow from the mean electronic permittivity. The principal indices are listed lowest first, and the birefringence is their spread.", "Tensors have x along a and y in the plane of a and b, and a Born tensor is that of the atom at its site's listed position, with a row for each direction of the field. An element's sites are numbered in the structure's order.", "The listed frequencies are harmonic, at Γ and transverse, with each degenerate set given once. Stability away from Γ wasn't calculated.", "The remaining notes are on the crystal's structure and ground state.", "In our tests on oxides of divalent Mn or Ni, the gap in r²SCAN with a U was mostly too narrow, by up to 1.8 eV.", "r²SCAN+U can choose the wrong magnetic order, or give one to a crystal that really has none."], "values": {"static_permittivity": 11.2, "electronic_permittivity": 4.58, "ionic_permittivity": 6.61, "refractive_index": 2.14, "principal_refractive_indices": [2.135, 2.135, 2.147], "birefringence": 0.012, "reflectance_below_the_gap": 0.132, "electronic_polarisability_Å3_per_formula_unit": 4.78, "static_permittivity_tensor": [[11.4, 0, 0], [0, 11.4, 0], [0, 0, 10.8]], "electronic_permittivity_tensor": [[4.56, 0, 0], [0, 4.56, 0], [0, 0, 4.61]], "born_charges_e": [{"site": "Mg", "mean": 2.02, "tensor": [[2.01, 0, 0], [0, 2.01, 0], [0, 0, 2.04]]}, {"site": "Ni", "mean": 2.08, "tensor": [[2.1, 0, 0], [0, 2.1, 0], [0, 0, 2.04]]}, {"site": "O1", "mean": -2.1, "tensor": [[-2.38, 0, 0], [0, -2.38, 0], [0, 0, -1.55]]}, {"site": "O2", "mean": -2.0, "tensor": [[-1.73, 0, 0], [0, -1.73, 0], [0, 0, -2.52]]}], "infrared_active_frequencies_cm-1": [220, 323, 390, 418, 439, 509], "permittivity_that_each_adds": [0.0, 0.13, 4.36, 1.94, 0.18, 0.0], "other_optical_frequencies_cm-1": [], "highest_polar_longitudinal_frequency_cm-1": 634}, "structure": {"cell": {"a": 2.963, "c": 4.182}, "sites": [["Mg", "1a", 0, 0, 0], ["Ni", "1d", 0.5, 0.5, 0.5], ["O", "1b", 0, 0, 0.5], ["O", "1c", 0.5, 0.5, 0]], "relaxed_in": "r²SCAN+U (U = 2.4 eV on Ni)", "starting_structure": "a calculated one from the Open Quantum Materials Database"}, "ground_state": {"method": "r²SCAN+U", "program": "dft", "energy_above_hull_meV_per_atom": 0, "magnetic_order": "antiferromagnetic"}, "notes_on_the_results": {"notes": ["Perturbation theory here doesn't take r²SCAN+U with spin, so the crystal was relaxed again in PBEsol+U, with a U of 6.2 eV on Ni. These results are for that crystal, and the structure that is given is the one from which it began. The new cell is 0.2% larger, and its gap on the k-mesh is 3.36 eV.", "Of the 6.61 that the ions add to the mean permittivity, 4.36 comes from the vibration at 390 cm⁻¹ (kinetic energy 74% O, 14% Mg and 12% Ni) and 1.94 from that at 418 cm⁻¹ (61% O and 36% Mg). The lowest vibration that adds 0.1 or more is at 323 cm⁻¹ (46% Ni, 38% Mg and 16% O), and adds 0.13. The polar vibrations' mean frequency, weighted by what each adds and taken over inverse squares, is 397 cm⁻¹.", "The lowest optical vibration's kinetic energy is 46% Mg, 35% Ni and 19% O, and the highest one's 95% O.", "The structure's symmetry forbids piezoelectricity."]}, "run_times": {"this_property": ["PBEsol+U single point, 2 runs (8 atoms, spin-polarised): 8 s (120 k-points) and 17 s (540 k-points) on 4 vCPUs.", "PBEsol+U relaxation (8 atoms, 120 k-points, spin-polarised, 4 steps): 12 s on 4 vCPUs (AMD EPYC).", "PBEsol+U single point with band energies, 2 runs (8 atoms, 540 k-points, spin-polarised): 14 s (bands at 39 k-points) and 26 s (bands at 143 k-points) on 4 vCPUs (Intel Xeon).", "PBEsol+U DFPT Γ-point phonons, permittivity and Born charges with their ground state (8 atoms, 120 k-points, 480-point k-mesh for the field's response in a reduced basis, spin-polarised): 89 s on 16 vCPUs (AMD EPYC).", "Together these used 29 vCPU-minutes."]}}